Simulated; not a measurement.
{"formula": "VCr3Mn4", "space_group": "Pmmm", "property": "Bader charges", "method": {"name": "r²SCAN, with Bader's analysis of the density", "program": "our DFT code", "known_error": "In our tests on over 100 crystals, our DFT code's and VASP's mean charges of an element differed by 0.01 e in the median, and by about 0.3 e at most, in perchlorates, where our DFT code's match a calculation with all the electrons."}, "notes": ["Sites are numbered by element in the order of the structure's list, and are given only where an element's atoms differ by 0.05 e or more.", "A Bader charge is not an oxidation state: in a salt it's usually smaller, and in an alloy it also counts how the atoms share the space.", "Our own script averages the atoms' charges, and gives any maximum of the density on a bond between two like atoms of a non-metal or metalloid to those atoms.", "Electrons between the atoms, as in an electride, count as an atom's unless the density has a maximum there.", "The remaining notes are on the crystal's structure and ground state.", "r²SCAN can give a metal moments that are too large, or that the real one lacks, and can choose the wrong order.", "r²SCAN's large moments on Cr or Mn made several metals' volumes over 5% too large in our tests."], "values": {"mean_charges_e": {"V": 0.55, "Cr": 0.14, "Mn": -0.24}, "charges_of_unlike_sites_e": {"Mn1": -0.31, "Mn2": -0.17, "Mn3": -0.24}, "mean_basin_volumes_Å3": {"V": 12.2, "Cr": 13.7, "Mn": 14.6}}, "structure": {"cell": {"a": 3.05, "b": 4.277, "c": 8.555}, "sites": [["V", "1a", 0, 0, 0], ["Cr", "1c", 0, 0, 0.5], ["Cr", "2r", 0, 0.5, 0.2522], ["Mn", "1f", 0.5, 0.5, 0], ["Mn", "1h", 0.5, 0.5, 0.5], ["Mn", "2s", 0.5, 0, 0.2469]], "relaxed_in": "r²SCAN", "starting_structure": "a calculated one from the Alexandria database"}, "ground_state": {"method": "r²SCAN", "program": "our DFT code", "energy_above_hull_meV_per_atom": 0, "magnetic_order": "ferrimagnetic"}, "run_times": {"this_property": ["Our DFT code, r²SCAN single point with Bader charges (8 atoms, 800 k-points, spin-polarised): 34 s on 16 vCPUs (Intel Xeon)."]}}